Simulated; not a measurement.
{"subject": "A step of wet etching: the Ga–N bond of GaF₂(H₂O)–NHGa(OH)₂(H₂O), attacked in water by HF, with 3 further water molecules", "context": "The cluster is a free molecule that stands for one site of GaN, with no lattice to hold it. A metal starts with at most four neighbours here, fewer than it has in many solids, and so may react far more easily than its film. Its levels include its uptake of water, which is taken to be fast, so they aren't like for like with a nonmetal's. It can take up only the case's own few waters, which it shares with any second metal, so it may still have too few. The etchant is met in dilute HF. Clusters and etchants are crossed systematically, so this needn't be a workable etch, and one step's rate isn't a film's etch rate.", "cluster_smiles": "[OH][Ga]([OH])(<-[OH2])[NH:2][Ga:1](<-[OH2])([F])[F]", "etchant_smiles": "[FH:3]", "numbered_atoms": "1 is the centre, 2 leaves it, and 3 or an atom like it attacks. Protons on N, O, S and halogens are free to move, so the names are of the starting forms.", "total_charge": 0, "method": {"search": "A learned potential (OrbMol-v2), with a correction for the solvent that we fitted to DFT, searched at random for the complexes, intermediates and saddles, with protons passing directly or by way of the other molecules. It kept only paths on which the named etchant breaks the named bond, though a water may bind the centre too, and which leave the cluster's other bonds whole. So an attack by another of the molecules, on another bond or on a capping group may be faster. It also left out structures with a further bridge to a metal, which can be much lower. Most of that search ran on a quicker network that we taught to copy the potential, which then refined the lowest. A second search tried more of the waters on each metal, and other ways of sharing them and their protons, at the minima and saddles of the likelier paths, and a third did so again at those that then seemed to decide the barrier. DFT converged those that seemed clearly lower, and ωB97M-V chose among them. B3LYP-D4 binds each of a metal's ligands about 10 kJ/mol more weakly than ωB97M-V. That, and its liking for H₃O⁺, were then allowed for in choosing those forms, the paths and the side wells. All structures are closed shells, so no path by way of radicals, or of the solid's own electrons and holes, was searched.", "structures_and_vibrations": "B3LYP-D4 in PySCF, in a C-PCM continuum of water with SMD's radii (but at least 2 Å for metals), then converged the lowest candidates, followed each saddle downhill to both its ends by relaxations in short steps, and gave the vibrations, by differences of its forces. Its basis is def2-SVP on H to F, and def2-TZVP on heavier atoms without the main groups' f functions, with diffuse functions on N, chalcogens and halogens. Every structure, vibration and energy here is from DFT or beyond. ", "energies": "Final energies are single points by PySCF, in the def2-TZVPD basis with density fitting, in SMD's continuum of water at 25 °C, with SMD18's radii for Br and I and at least 2 Å for each metal. Elements past Kr have def2's scalar-relativistic core potentials, and there is no other relativity, no spin–orbit coupling and no counterpoise correction. The second continuum is C-PCM, with 1.2 times the van der Waals radii (1.32 Å for H, and at least 2.4 Å for metals) and no surface tensions. The values in a vacuum are on the same structures. There most ions with two or more negative charges don't bind their last electrons, which only the basis holds in. CCSD(T) is a composite estimate of its basis limit in a vacuum, with ωB97M-V's solvation energy added: Hartree–Fock in quadruple zeta, MP2's correlation extrapolated from triple and quadruple zeta (both by PySCF), and Psi4's DLPNO-CCSD(T) less its local MP2 in triple zeta, with its normal cut-offs, but for a tight one on pairs and looser ones on triples. The bases are jun-cc-pV(n+d)Z for H, B to F and Al to Cl, cc-pwCVnZ for the d block, and aug-cc-pwCVnZ less its highest diffuse shell for the heavier p block, with core potentials from Cu on. The d block's outer cores and the heavier p block's d shells are correlated, and other cores are frozen. On 14 small reactions of ours, the local approximation was 0.014 eV (0.6% of their mean size) from canonical CCSD(T) on average, and at most 0.04 eV (3%), and bound every complex a little too weakly.", "charges_and_bond_orders": "Charges, Wiberg's bond orders (both in intrinsic atomic orbitals) and frontier levels are ωB97M-V's in SMD. Atoms are numbered by their lines in that point's own structure, and angles are in degrees.", "free_energies": "A free energy adds to each method's energy the zero-point and thermal terms of a rigid rotor and harmonic oscillator, with Grimme's free-rotor entropy for soft modes, at 1 mol/L. Each state is the lowest arrangement that was found for it, with no symmetry number or entropy of conformers, so values are for one bond. Changes of conformer and of hydrogen bonds, the moves of protons away from an intermediate's centre or within the reactants' and products' complexes, and a metal's uptake of water are all taken to be fast.", "barriers_and_rates": "The barrier is the largest rise in free energy along the path, from the separate reactants, their complex, or any intermediate that is reached before that rise's top. B3LYP-D4, with estimated thermal terms, judges which minima off the path are so reached. But where such a minimum seemed deep enough to raise the barrier, and its way in lay within about 30 kJ/mol of that top, ωB97M-V at 25 °C settles it for all methods. Every method's barrier is along the path that is lowest by ωB97M-V, which needn't be its own lowest. Rates are Eyring's, with no tunnelling or recrossing. The continuum is that of pure water at 25 °C at every temperature, which is a rough stand-in for a hot or concentrated bath, and its own entropy is counted in the energy. Bringing molecules together costs a gas's entropy here, so a barrier from the separate reactants probably grows too fast with temperature, by roughly 15 kJ/mol in 100 K, and these rates give no reliable activation energy."}, "known_errors": "These calculations missed their check against measurements, in every method. On 31 measured rates of molecules in water, ωB97M-V's barriers are 13 kJ/mol (17%) off on average, which is over a hundredfold in rate. It orders 49 of 53 clearly different pairs of molecules' rates rightly, but its differences are about as far off as the measured ones are large. Against 19 etch rates of Si, Ge and their compounds, each taken as one site's barrier, it's 27 kJ/mol (30%) off, and orders only 16 of 21 clear pairs rightly, so it doesn't predict selectivities. Its 22 activation energies are 30 kJ/mol (51%) too low on average. No molecule tested an oxidation, fluoride's attack on Si, or any bond of Si or Ge but Si–O, and nothing tested HfO₂, ZrO₂, a low-k film or any III–V compound but AlN. For metals, ωB97M-V's barriers are 15 kJ/mol (29%) too low on average for eight exchanges on dissolved Al and Ga. Against nine etch rates of metals' oxides they are 44 (54%) too low, and order only 8 of 14 clear pairs rightly. In our own tests, three new searches in place of the one, with an earlier and less thorough way of following them up, moved 102 barriers by 4 kJ/mol (6%) on average, 13 of them by over 10, and by at most 26. Converging and vibrating the structures again in a triple-zeta basis on every atom moved 21 smaller cases' barriers by 1.2 kJ/mol (1.4%) on average, and by at most 4. The forces leave out the grid's response. Adding it, on a finer grid, moved 34 structures' free energies by 0.3 kJ/mol on average (0.4% of a typical barrier), and by at most 3.", "separate_reactants": {"about": "The zero of every level is the cluster alone at 1 mol/L, and the etchant together with its waters at 1 mol/L, each in the continuum. The cluster's form has NH₂(Ga)(Ga) and OH(Ga) in place of the named form's NH(Ga)(Ga) and OH₂(Ga), since none was found that is clearly lower by ωB97M-V. Its metal has taken up no more water there, so the other levels include any that it then binds.", "cluster": {"centre": "Ga6", "centre's_charge": 1.48, "centre's_neighbours": [{"atoms": "Ga6–N5", "group": "NH₂(Ga), which leaves", "length_ang": 1.954, "bond_order": 0.55, "charge": -0.96, "hydrogen_bonds_accepted": 0}, {"atoms": "Ga6–O7", "group": "OH", "length_ang": 1.853, "bond_order": 0.62, "charge": -0.86, "hydrogen_bonds_accepted": 1, "angle_from_the_leaving_atom": 107}, {"atoms": "Ga6–F8", "group": "F", "length_ang": 1.814, "bond_order": 0.58, "charge": -0.63, "hydrogen_bonds_accepted": 0, "angle_from_the_leaving_atom": 110}, {"atoms": "Ga6–F9", "group": "F", "length_ang": 1.816, "bond_order": 0.58, "charge": -0.63, "hydrogen_bonds_accepted": 0, "angle_from_the_leaving_atom": 110}], "highest_filled_eV": -11.014, "lowest_empty_eV": 0.286}, "etchant_with_its_waters": {"molecules": "HF + 3 H₂O", "highest_filled_eV": -11.694}}, "mechanism": "binding first: the metal takes a new group, beside its waters or in place of one, and the bond breaks afterwards", "lowest_path_found": [{"point": "the reactants' complex", "molecules": "Ga₂H₁₀NO₅F₂⁺ + F⁻ + 2 H₂O", "free_energy_at_25_C_kJ_per_mol": {"ωB97M-V": -14.1, "PBE0-D3(BJ)": -14.8, "r²SCAN-D4": -27.1, "LC-ωPBE-D3(BJ)": -10.6, "ωB97M-V in C-PCM": -5.3}, "energy_without_thermal_terms_by_ωB97M-V_kJ_per_mol": -90.6, "centre": "Ga6", "centre's_charge": 1.42, "centre's_neighbours": [{"atoms": "Ga6–N5", "group": "NH₂(Ga), which leaves", "length_ang": 1.964, "bond_order": 0.53, "charge": -0.95, "hydrogen_bonds_accepted": 0}, {"atoms": "Ga6–O7", "group": "OH₂", "length_ang": 1.956, "bond_order": 0.45, "charge": -0.71, "hydrogen_bonds_accepted": 0, "angle_from_the_leaving_atom": 126}, {"atoms": "Ga6–F8", "group": "F", "length_ang": 1.825, "bond_order": 0.58, "charge": -0.64, "hydrogen_bonds_accepted": 0, "angle_from_the_leaving_atom": 121}, {"atoms": "Ga6–F9", "group": "F", "length_ang": 1.903, "bond_order": 0.46, "charge": -0.63, "hydrogen_bonds_accepted": 1, "angle_from_the_leaving_atom": 93}, {"atoms": "Ga6–O12", "group": "OH₂", "length_ang": 2.051, "bond_order": 0.37, "charge": -0.71, "hydrogen_bonds_accepted": 0, "angle_from_the_leaving_atom": 89}]}, {"point": "saddle 1", "what": "Between the two ends of its descents, Ga6–F10 forms and H19 moves from F10 to O3.", "unstable_mode_per_cm": "111i", "that_mode_mostly_changes": ["F10–H19", "Ga6–F10", "O3–H19"], "free_energy_at_25_C_kJ_per_mol": {"ωB97M-V": 4.6, "PBE0-D3(BJ)": 0.5, "r²SCAN-D4": -8.0, "LC-ωPBE-D3(BJ)": 5.9, "ωB97M-V in C-PCM": 7.5}, "energy_without_thermal_terms_by_ωB97M-V_kJ_per_mol": -59.8, "centre": "Ga6", "centre's_charge": 1.42, "centre's_neighbours": [{"atoms": "Ga6–N5", "group": "NH₂(Ga), which leaves", "length_ang": 1.959, "bond_order": 0.53, "charge": -0.96, "hydrogen_bonds_accepted": 0}, {"atoms": "Ga6–O7", "group": "OH", "length_ang": 1.839, "bond_order": 0.66, "charge": -0.88, "hydrogen_bonds_accepted": 1, "angle_from_the_leaving_atom": 124}, {"atoms": "Ga6–F8", "group": "F", "length_ang": 1.818, "bond_order": 0.58, "charge": -0.63, "hydrogen_bonds_accepted": 0, "angle_from_the_leaving_atom": 109}, {"atoms": "Ga6–F9", "group": "F", "length_ang": 1.855, "bond_order": 0.51, "charge": -0.62, "hydrogen_bonds_accepted": 1, "angle_from_the_leaving_atom": 101}, {"atoms": "Ga6–F10", "group": "F", "length_ang": 2.696, "bond_order": 0.11, "charge": -0.63, "hydrogen_bonds_accepted": 1, "angle_from_the_leaving_atom": 77}], "other_changing_bonds": [{"atoms": "O3–H19", "length_ang": 1.173, "bond_order": 0.45}, {"atoms": "F10–H19", "length_ang": 1.181, "bond_order": 0.37}]}, {"point": "intermediate 1", "what": "an intermediate with the bond whole, and a new group other than water on the metal", "molecules": "Ga₂H₈NO₄F₃ + 3 H₂O", "free_energy_at_25_C_kJ_per_mol": {"ωB97M-V": -26.7, "PBE0-D3(BJ)": -24.4, "r²SCAN-D4": -35.7, "LC-ωPBE-D3(BJ)": -19.2, "ωB97M-V in C-PCM": -24.2}, "energy_without_thermal_terms_by_ωB97M-V_kJ_per_mol": -102.4, "centre": "Ga6", "centre's_charge": 1.42, "centre's_neighbours": [{"atoms": "Ga6–N5", "group": "NH₂(Ga), which leaves", "length_ang": 1.971, "bond_order": 0.52, "charge": -0.95, "hydrogen_bonds_accepted": 0}, {"atoms": "Ga6–O7", "group": "OH₂", "length_ang": 2.095, "bond_order": 0.34, "charge": -0.71, "hydrogen_bonds_accepted": 0, "angle_from_the_leaving_atom": 87}, {"atoms": "Ga6–F8", "group": "F", "length_ang": 1.829, "bond_order": 0.57, "charge": -0.64, "hydrogen_bonds_accepted": 0, "angle_from_the_leaving_atom": 118}, {"atoms": "Ga6–F9", "group": "F", "length_ang": 1.851, "bond_order": 0.52, "charge": -0.61, "hydrogen_bonds_accepted": 1, "angle_from_the_leaving_atom": 129}, {"atoms": "Ga6–F10", "group": "F", "length_ang": 1.905, "bond_order": 0.46, "charge": -0.63, "hydrogen_bonds_accepted": 1, "angle_from_the_leaving_atom": 92}]}, {"point": "saddle 2", "what": "Between the two ends of its descents, Ga6–N5 breaks and H17 moves from O4 to N5.", "unstable_mode_per_cm": "178i", "that_mode_mostly_changes": ["N5–H17", "N5–Ga6"], "free_energy_at_25_C_kJ_per_mol": {"ωB97M-V": 30.5, "PBE0-D3(BJ)": 47.0, "r²SCAN-D4": 20.7, "LC-ωPBE-D3(BJ)": 48.9, "ωB97M-V in C-PCM": 22.2}, "energy_without_thermal_terms_by_ωB97M-V_kJ_per_mol": -42.7, "centre": "Ga6", "centre's_charge": 1.42, "centre's_neighbours": [{"atoms": "Ga6–N5", "group": "NH₂(Ga), which leaves", "length_ang": 2.871, "bond_order": 0.13, "charge": -0.99, "hydrogen_bonds_accepted": 1}, {"atoms": "Ga6–O4", "group": "OH₂", "length_ang": 2.041, "bond_order": 0.35, "charge": -0.69, "hydrogen_bonds_accepted": 0, "angle_from_the_leaving_atom": 66}, {"atoms": "Ga6–O7", "group": "OH₂", "length_ang": 1.985, "bond_order": 0.42, "charge": -0.72, "hydrogen_bonds_accepted": 0, "angle_from_the_leaving_atom": 98}, {"atoms": "Ga6–F8", "group": "F", "length_ang": 1.856, "bond_order": 0.49, "charge": -0.61, "hydrogen_bonds_accepted": 1, "angle_from_the_leaving_atom": 78}, {"atoms": "Ga6–F9", "group": "F", "length_ang": 1.829, "bond_order": 0.56, "charge": -0.65, "hydrogen_bonds_accepted": 0, "angle_from_the_leaving_atom": 163}, {"atoms": "Ga6–F10", "group": "F", "length_ang": 1.876, "bond_order": 0.47, "charge": -0.62, "hydrogen_bonds_accepted": 1, "angle_from_the_leaving_atom": 78}], "other_changing_bonds": [{"atoms": "N5–H17", "length_ang": 1.859, "bond_order": 0.08}]}, {"point": "the products' complex", "molecules": "GaH₆O₃F₃ + GaH₆NO₃ + H₂O", "free_energy_at_25_C_kJ_per_mol": {"ωB97M-V": -55.4, "PBE0-D3(BJ)": -39.9, "r²SCAN-D4": -63.2, "LC-ωPBE-D3(BJ)": -43.0, "ωB97M-V in C-PCM": -62.1}, "energy_without_thermal_terms_by_ωB97M-V_kJ_per_mol": -128.6, "centre": "Ga6", "centre's_charge": 1.38, "centre's_neighbours": [{"atoms": "Ga6–N5", "group": "NH₃(Ga), which leaves", "length_ang": 4.17, "bond_order": 0, "charge": -0.79, "hydrogen_bonds_accepted": 0}, {"atoms": "Ga6–O3", "group": "OH₂", "length_ang": 2.124, "bond_order": 0.31, "charge": -0.68, "hydrogen_bonds_accepted": 0}, {"atoms": "Ga6–O7", "group": "OH₂", "length_ang": 2.004, "bond_order": 0.4, "charge": -0.72, "hydrogen_bonds_accepted": 0}, {"atoms": "Ga6–F8", "group": "F", "length_ang": 1.886, "bond_order": 0.46, "charge": -0.64, "hydrogen_bonds_accepted": 1}, {"atoms": "Ga6–F9", "group": "F", "length_ang": 1.871, "bond_order": 0.51, "charge": -0.68, "hydrogen_bonds_accepted": 0}, {"atoms": "Ga6–F10", "group": "F", "length_ang": 1.873, "bond_order": 0.49, "charge": -0.68, "hydrogen_bonds_accepted": 0}, {"atoms": "Ga6–O11", "group": "OH₂", "length_ang": 2.083, "bond_order": 0.33, "charge": -0.71, "hydrogen_bonds_accepted": 0}], "imaginary_modes_counted_as_real_per_cm": ["70i"]}], "net_reaction": {"about": "That bond's reaction with the neutral reagent, between separate molecules in the continuum with no explicit water, each at 1 mol/L but for water, which is pure. The form of [OH][Ga]([OH])(<-[OH2])[NH][Ga](<-[OH2])([F])[F] that is used has NH₂(Ga)(Ga) and OH(Ga) in place of the named form's NH(Ga)(Ga) and OH₂(Ga), since none was found that is clearly lower by ωB97M-V. The form of [NH2][Ga]([OH])([OH])<-[OH2] that is used has NH₃(Ga) and OH(Ga) in place of the named form's NH₂(Ga) and OH₂(Ga), since none was found that is clearly lower by ωB97M-V. Against eight measured equilibria, ωB97M-V's net reactions are 28 kJ/mol (109%) too favourable for the four in which HF replaces a borate's OH, and 6 (47%) off on average for the rest. Against the NBS tables (Wagman et al., J. Phys. Chem. Ref. Data 11, Suppl. 2, 1982), ωB97M-V in SMD hydrates a lone HF 14 kJ/mol (43%) too weakly, and a water 4 kJ/mol (16%) too strongly, which by itself makes the side with HF too high.", "smiles": "F + [OH][Ga]([OH])(<-[OH2])[NH][Ga](<-[OH2])([F])[F] >> [NH2][Ga]([OH])([OH])<-[OH2] + [OH2]->[Ga]([F])([F])[F]", "free_energy_at_25_C_kJ_per_mol": {"ωB97M-V": -34.6, "PBE0-D3(BJ)": -27.6, "r²SCAN-D4": -34.3, "LC-ωPBE-D3(BJ)": -32.1, "CCSD(T)": -33.9, "ωB97M-V in C-PCM": -24.8}, "energy_without_thermal_terms_by_ωB97M-V_kJ_per_mol": -17.2}, "starts_in_the_search": 10770, "series": ["MF₂(H₂O)–NHM(OH)₂(H₂O), in which what changes is the element M", "GaF₂(H₂O)–NHGa(OH)₂(H₂O) with each etchant"], "structures_ang": {"the separate cluster": ["O 2.055 1.283 -0.583", "Ga 1.309 -0.210 0.163", "O 2.299 -1.629 0.749", "O 0.281 0.423 1.727", "N -0.106 -0.817 -1.055", "Ga -1.832 0.097 -0.979", "O -2.027 0.752 0.743", "F -1.880 1.411 -2.228", "F -3.159 -1.073 -1.387", "H 2.783 1.637 -0.051", "H 3.164 -1.355 1.088", "H -0.265 -1.819 -0.893", "H 0.265 -0.198 2.475", "H 0.250 -0.750 -2.016", "H -2.440 1.628 0.788", "H -0.698 0.621 1.458"], "the reactants' complex": ["O 1.862 2.441 -1.505", "Ga 0.423 1.368 -1.133", "O -1.180 1.618 -2.009", "O 0.992 -0.441 -1.514", "N 0.055 1.533 0.784", "Ga -0.219 -0.050 1.913", "O -0.247 -1.905 1.295", "F -0.654 0.126 3.677", "F 1.642 -0.258 2.252", "F -0.754 -2.202 -1.075", "O -2.704 -0.400 -1.037", "O -2.219 0.025 1.462", "O 2.949 -1.049 0.094", "H 2.124 2.391 -2.437", "H -1.081 1.626 -2.973", "H 0.285 -1.162 -1.397", "H 1.787 -0.708 -0.944", "H -0.766 2.140 0.881", "H 0.610 -2.340 1.441", "H -0.497 -2.067 0.292", "H 0.838 2.056 1.191", "H -2.071 -1.151 -1.151", "H -2.238 0.362 -1.470", "H -2.763 -0.584 1.986", "H -2.460 -0.138 0.481", "H 3.731 -0.495 -0.051", "H 2.556 -0.735 0.947"], "saddle 1": ["O 2.237 -2.117 1.515", "Ga 1.153 -0.796 0.890", "O 0.251 0.235 2.174", "O -0.118 -1.714 -0.216", "N 1.923 0.597 -0.250", "Ga 0.662 1.796 -1.151", "O -1.127 1.904 -0.735", "F 1.453 3.413 -1.411", "F 0.618 1.033 -2.841", "F 0.414 2.465 1.450", "O 0.725 -1.644 -2.664", "O -2.336 -0.385 -0.278", "O -2.326 -0.396 2.463", "H 2.936 -1.769 2.090", "H -0.699 -0.028 2.343", "H 0.193 -1.766 -1.185", "H -1.029 -1.267 -0.251", "H 2.554 1.169 0.323", "H 0.297 1.366 1.866", "H -1.165 2.312 0.147", "H 2.513 0.162 -0.967", "H 0.140 -2.063 -3.315", "H 0.675 -0.676 -2.847", "H -1.943 0.509 -0.522", "H -3.018 -0.589 -0.936", "H -2.471 -1.290 2.810", "H -2.511 -0.460 1.497"], "intermediate 1": ["O -3.333 -0.669 -0.345", "Ga -1.556 -0.379 -0.686", "O -0.967 -0.361 -2.438", "O -0.555 -1.855 0.039", "N -1.063 1.254 0.282", "Ga 0.566 1.382 1.385", "O 1.552 2.084 -0.326", "F 0.941 2.989 2.173", "F 1.944 0.162 1.582", "F -0.334 0.668 2.904", "O 1.990 -1.626 -0.406", "O -0.828 -1.894 2.621", "O 1.579 0.331 -2.308", "H -3.681 -1.422 -0.845", "H -1.521 0.199 -3.002", "H 0.445 -1.823 -0.156", "H -0.666 -1.933 1.047", "H -1.040 2.015 -0.405", "H 1.604 1.444 -1.099", "H 2.464 2.364 -0.147", "H -1.847 1.471 0.907", "H 1.995 -1.021 -1.182", "H 2.139 -1.019 0.355", "H -1.742 -2.084 2.884", "H -0.689 -0.930 2.812", "H 0.619 0.106 -2.486", "H 1.986 0.547 -3.160"], "saddle 2": ["O 0.605 0.833 2.345", "Ga -0.005 -0.963 1.307", "O -0.226 -1.880 2.904", "O -1.768 2.256 -1.222", "N -1.341 0.097 0.430", "Ga 0.236 1.870 -1.187", "O 2.004 1.031 -0.854", "F -0.123 0.494 -2.380", "F 0.762 3.244 -2.273", "F 0.324 2.687 0.500", "O -0.439 -2.143 -2.287", "O -0.454 -2.754 0.276", "O 1.723 -1.009 0.538", "H 1.517 0.801 2.675", "H -0.140 -1.280 3.659", "H -2.016 3.080 -0.768", "H -1.978 1.515 -0.591", "H -1.909 0.524 1.170", "H 1.933 0.139 -0.284", "H 0.563 1.603 1.720", "H -1.971 -0.534 -0.071", "H -0.297 -1.167 -2.320", "H 0.317 -2.527 -2.757", "H -0.473 -2.588 -0.716", "H -1.319 -3.126 0.510", "H 1.880 -1.819 0.030", "H 2.596 1.619 -0.357"], "the products' complex": ["O 0.791 -1.158 -1.391", "Ga 2.239 -0.426 -0.455", "O -2.871 -0.217 2.361", "O 3.897 -1.017 -0.974", "N 1.976 -0.984 1.432", "Ga -1.731 0.858 0.927", "O -0.633 1.761 -0.487", "F -0.251 0.509 2.041", "F -2.129 2.469 1.790", "F -3.274 0.861 -0.137", "O -1.376 -1.021 0.100", "O 1.954 1.408 -0.347", "O -0.685 0.557 -2.887", "H 0.964 -2.056 -1.713", "H 0.369 1.682 -0.370", "H 4.064 -0.852 -1.914", "H -2.507 -0.156 3.260", "H 2.769 -0.735 2.031", "H 1.826 -1.993 1.527", "H -0.792 1.389 -1.398", "H 1.132 -0.493 1.790", "H -2.118 -1.240 -0.485", "H -0.547 -1.102 -0.468", "H -3.791 0.088 2.429", "H 2.374 1.896 -1.071", "H -1.521 0.122 -3.116", "H -0.129 -0.152 -2.474"]}, "run_times": ["search by a learned potential (OrbMol-v2) plus a model of solvation (27 atoms): 815 s on 32 vCPUs (AMD EPYC).", "convergence of saddles, with the descents to their ends, by B3LYP-D4 in C-PCM water, in PySCF, 3 runs (27 atoms): 657 to 1,101 s each on 16 vCPUs (AMD EPYC, Intel Xeon).", "relaxation of the lowest candidates by B3LYP-D4 in C-PCM water, in PySCF, 5 runs (27 atoms): 153 to 680 s each on 16 vCPUs (AMD EPYC, Intel Xeon).", "search by a learned potential (OrbMol-v2) plus a model of solvation, 10 runs (11 to 27 atoms): 32 to 1,041 s each on 16 vCPUs (AMD EPYC, Intel Xeon).", "vibrations by B3LYP-D4 in C-PCM water, in PySCF, 5 runs (27 atoms): 805 to 1,611 s each on 32 vCPUs (AMD EPYC).", "def2-TZVPD single points in PySCF, in four functionals in SMD water, and in ωB97M-V also in C-PCM and a vacuum, 7 runs (27 atoms): 657 to 788 s each on 8 vCPUs (AMD EPYC).", "relaxation of the lowest candidates by B3LYP-D4 in C-PCM water, in PySCF (16 atoms): 359 s on 8 vCPUs (AMD EPYC).", "vibrations by B3LYP-D4 in C-PCM water, in PySCF (16 atoms): 305 s on 16 vCPUs (AMD EPYC).", "relaxation of the lowest candidates by B3LYP-D4 in C-PCM water, in PySCF, 8 runs (2 to 11 atoms): 12 to 157 s each on 4 vCPUs (AMD EPYC, Intel Xeon).", "vibrations by B3LYP-D4 in C-PCM water, in PySCF, 5 runs (2 to 11 atoms): 7 to 186 s each on 4 vCPUs (AMD EPYC, Intel Xeon).", "def2-TZVPD single points in PySCF, in four functionals in SMD water, and in ωB97M-V also in C-PCM and a vacuum, 6 runs (2 to 16 atoms): 11 to 616 s each on 4 vCPUs (AMD EPYC, Intel Xeon).", "search by a learned potential (OrbMol-v2) plus a model of solvation, 2 runs (2 to 7 atoms): 11 to 120 s each on 4 vCPUs (AMD EPYC)."]}